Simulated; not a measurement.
{"title": "GaCl(g) → GaCl*, on InN(11-20)", "sort": "adsorption of a growth species", "process": "epitaxy on InN from the vapour, or its doping, pretreatment or contamination", "equation": "GaCl(g) → GaCl*", "surface": "InN(11-20): the unreconstructed a-plane. It is clean. In the equation, * marks a group on the surface.", "molecules": ["gallium monochloride"], "series": [{"series": "adsorption of a growth species, as the crystal changes (reaction: GaCl(g) → GaCl*; face: (11-20); cover: none)", "what_changes": "the crystal", "here": "InN"}, {"series": "adsorption of a growth species, as the face changes (reaction: GaCl(g) → GaCl*; crystal: InN; cover: none)", "what_changes": "the face", "here": "(11-20)"}, {"series": "adsorption of a growth species, as the reaction changes (crystal: InN; face: (11-20); cover: none)", "what_changes": "the reaction", "here": "GaCl(g) → GaCl*"}], "method": {"slab": "The slab has 5 atomic layers, and was built at the bulk's r²SCAN+rVV10 lattice constants. Its lowest layer is held, as is the underside's ending of H. The top's reconstruction and cover were chosen, and weren't tested against others. For this record DFT relaxed all but the 32 held atoms of the slab's 96 (In₄₀N₄₀H₁₆), in a periodic cell of 12.25 by 11.41 Å at 90° (1.40 nm²) that is 22.5 Å high.", "dft": "Plane-wave PAW DFT in our DFT code, with a cutoff of 510 eV (around which the plane waves fade out), a 2×2 mesh of k-points shifted from Γ by 0.5 and 0.5 of a step, Gaussian smearing of 0.02 eV and a dipole correction. Each gas is one molecule in a box, at the same cutoff. Structures were converged on r²SCAN+rVV10's own forces, to 0.03 eV/Å unless a doubt says otherwise, by our optimiser, in which a learned potential only chooses the next point. Each energy is then a single point with a search for lower electronic states, magnetic ones included. The values in HSE06-D3(BJ), rev-vdW-DF2, RPBE and ωB97M-V are such single points on r²SCAN+rVV10's structures, and not those methods' own minima or saddles. RPBE has no dispersion term, so can put a state that dispersion binds, as it does a large adsorbed molecule, far too high.", "search": "Where a state's sites or forms were searched, that was done with the potential PET-MAD (PET-MAD-S 1.6, learned from r²SCAN without spin), with D3(BJ) added. DFT relaxed the lowest few, and its lowest is given, passing over any that were seen to have split or swapped atoms. A lower form may exist."}, "known_errors": ["This sort of step hasn't been checked against measurements. Where 17 of our saddles' energies from the gas were set against experiments, mostly for small molecules on silicon and metals, r²SCAN+rVV10 was off by 0.38 eV on average (70% of their mean size), and too low in 16. On the same structures the error was 0.30 eV (55%) in rev-vdW-DF2, 0.28 eV (51%) in RPBE.", "On our structures, mostly of non-metals, VASP's single points repeated 133 of r²SCAN+rVV10's barriers to 0.008 eV on average (1% of their mean size), and 159 reaction energies to 0.012 eV (1%). A finer k-mesh moved such values by under 0.01 eV on average (under 1%), and by 0.17 eV at most.", "Energies are electronic ones, extrapolated to no smearing, with no zero-point, thermal or entropy terms and no spin–orbit coupling. They hold for this slab and coverage, and the slab's size wasn't varied for this case."], "values": [{"quantity": "adsorption energy", "definition": "The energy with the molecule in the lowest place that was found, less that of the surface and the molecule apart, so it's negative where it binds. No path from the gas was calculated.", "eV": {"r²SCAN+rVV10": -2.44, "HSE06-D3(BJ)": -2.47, "rev-vdW-DF2": -1.94, "RPBE": -1.24, "ωB97M-V": -2.31}, "agreement": "The slab's 4 methods with dispersion agree on the sign, and span 0.53 eV, or 22% of r²SCAN+rVV10's value. RPBE, without dispersion, has the same sign as r²SCAN+rVV10."}], "states": {"about": "All of these are r²SCAN+rVV10's, unless a key names another method. An atom's number is its place in the cell, and a bonded neighbour is any atom within about 1.3 times the sum of the covalent radii, which at a saddle can be a mere contact. A slab's gap and edges are those of the whole thin slab at its k-points, surface states and underside included, so they aren't the material's own. Those points omit Γ, so they can overstate even the slab's gap, and serve only to compare states. Where a molecule has no bound empty level, its LUMO is a state of its box. The dipole is the whole cell's, and is positive where its positive end is on top.", "each": [{"state": "the surface", "formula": "In₄₀N₄₀H₁₆", "forms_relaxed_by_dft": 1, "gap_eV": {"r²SCAN+rVV10": 1.49, "HSE06-D3(BJ)": 2.12}, "band_edges_from_the_vacuum_eV": {"r²SCAN+rVV10": {"highest_filled": -5.56, "lowest_empty": -4.07}, "HSE06-D3(BJ)": {"highest_filled": -5.89, "lowest_empty": -3.77}}, "dipole_e_Å": 0.4}, {"state": "GaCl in the gas", "formula": "GaCl", "bonded_neighbours_Å": {"Ga1": "Cl2 2.20", "Cl2": "Ga1 2.20"}, "bader_charges_e": {"Ga1": 0.65, "Cl2": -0.65}, "homo_lumo_gap_eV": {"r²SCAN+rVV10": 4.64, "HSE06-D3(BJ)": 5.15}}, {"state": "GaCl on the surface", "formula": "GaIn₄₀N₄₀H₁₆Cl", "forms_relaxed_by_dft": 2, "bonded_neighbours_Å": {"Ga97": "N12 1.93, Cl98 2.40, In14 2.78", "Cl98": "Ga97 2.40, In10 2.55"}, "bader_charges_e": {"Ga97": 0.75, "Cl98": -0.62}, "gap_eV": {"r²SCAN+rVV10": 1.39, "HSE06-D3(BJ)": 2.02}, "band_edges_from_the_vacuum_eV": {"r²SCAN+rVV10": {"highest_filled": -5.46, "lowest_empty": -4.07}, "HSE06-D3(BJ)": {"highest_filled": -5.79, "lowest_empty": -3.78}}, "dipole_e_Å": 0.36, "positions_Å": "In10 7.03 5.69 14.45; N12 7.29 7.86 14.52; In14 11.24 8.69 14.56; Ga97 8.84 7.88 15.68; Cl98 8.30 5.76 16.67"}]}, "run_times": ["relaxations with the learned potential PET-MAD and D3(BJ) (98 atoms): 135 s on 8 vCPUs (AMD EPYC).", "r²SCAN+rVV10 relaxation in our DFT code, with the learned potential PET-MAD choosing the steps, 3 runs (96 to 98 atoms): 69 to 131 s each on 16 vCPUs (Intel Xeon 6975P-C, Intel Xeon Platinum 8259CL).", "r²SCAN+rVV10 single point in our DFT code, with a search for lower electronic states, 3 runs (96 to 98 atoms): 97 to 395 s each on 16 vCPUs (AMD EPYC, Intel Xeon).", "rev-vdW-DF2 single point in our DFT code, with a search for lower electronic states, 2 runs (96 to 98 atoms): 100 to 152 s each on 16 vCPUs (AMD EPYC, Intel Xeon).", "RPBE single point in our DFT code, with a search for lower electronic states, 2 runs (96 to 98 atoms): 62 to 87 s each on 16 vCPUs (AMD EPYC, Intel Xeon).", "HSE06-D3(BJ) single point in our DFT code, with a search for lower electronic states, 2 runs (96 to 98 atoms): 967 to 1,148 s each on 16 vCPUs (AMD EPYC 9755, Intel Xeon).", "ωB97M-V single point in our DFT code, with a search for lower electronic states, 2 runs (96 to 98 atoms): 2,784 to 4,103 s each on 16 vCPUs (Intel Xeon).", "r²SCAN+rVV10 relaxation of a molecule in our DFT code, with the learned potential PET-MAD choosing the steps (2 atoms): 15 s on 8 vCPUs (AMD EPYC).", "r²SCAN+rVV10 single point of a molecule in our DFT code, with a search for lower electronic states (2 atoms): 13 s on 8 vCPUs (AMD EPYC).", "rev-vdW-DF2 single point of a molecule in our DFT code, with a search for lower electronic states (2 atoms): 8 s on 8 vCPUs (AMD EPYC).", "RPBE single point of a molecule in our DFT code, with a search for lower electronic states (2 atoms): 5 s on 8 vCPUs (AMD EPYC).", "HSE06-D3(BJ) single point of a molecule in our DFT code, with a search for lower electronic states (2 atoms): 11 s on 8 vCPUs (AMD EPYC).", "ωB97M-V single point of a molecule in our DFT code, with a search for lower electronic states (2 atoms): 25 s on 8 vCPUs (AMD EPYC)."]}